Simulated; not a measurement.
{"formula": "K2Te", "space_group": "Fm-3m", "property": "point defect", "of": {"defect": "Sb on Te's site"}, "method": {"name": "HSE06 supercell at one k-point, with the atoms held where r²SCAN+rVV10 left them after a search in PBEsol, and corrected for its size", "program": "VASP 6.6.1, with our DFT code for the band gap and the permittivities, and pydefect 0.10.1 for the correction"}, "notes": ["Charges from +3 to −1 were calculated, in a supercell of 48 atoms whose images lie 14.1 Å apart. There, at one mean-value k-point, away from Γ, VASP relaxed 19 defect structures with PBEsol, and then, with r²SCAN+rVV10, the best at each charge that the defect held. A relaxation stops, often at its first step in the second functional, once it is predicted to gain under 4 meV more in the first or 8 meV in the second, and that gain is counted. One that runs out of steps may have up to 50 meV left. The size correction (after Kumagai and Oba) uses a static permittivity of 5.4.", "Each charge's spin was chosen at a k-point that splits degenerate levels, and in PBEsol unless another came close there, so a higher one may be the true one. Only the nearest neighbours are listed, so longer bonds may be left out.", "The remaining notes are on the crystal's structure and ground state.", "The gap in r²SCAN+rVV10 is typically 20 to 30% too narrow, by our tests.", "With spin–orbit coupling a gap in r²SCAN+rVV10 is usually too narrow, so it needn't be nearer the real one than the gap without."], "caution": "Some of these results are doubtful; see the notes after them.", "structure": {"cell": {"a": 8.12}, "sites": [["K", "8c", 0.25, 0.25, 0.25], ["Te", "4a", 0, 0, 0]], "relaxed_in": "r²SCAN+rVV10", "starting_structure": "a measured one from the Crystallography Open Database"}, "values": {"host_band_gap_eV": 2.99, "stable_charges": [1, 0, -1], "transition_levels": [{"charges": "+1/0", "above_valence_band_eV": 0.57, "below_conduction_band_eV": 2.43}, {"charges": "0/-1", "above_valence_band_eV": 2.0, "below_conduction_band_eV": 1.0}]}, "ground_state": {"method": "r²SCAN+rVV10", "program": "our DFT code", "energy_above_hull_meV_per_atom": 0, "magnetic_order": "none"}, "notes_on_the_results": {"notes": ["VASP then ran HSE06 on four of the defect's structures and on the perfect cell, with the atoms held. Those are the states that were stable in r²SCAN or might become so, and the hybrid hasn't tested any other charge. The valence-band top is the perfect cell's highest level, moved by r²SCAN's step from its k-point to the true top, and the gap of 3.0 eV is HSE06's by our DFT code. These values leave out spin–orbit coupling, which narrows the ground state's gap by 0.21 eV.", "As the Fermi level rises through the gap, the defect's charge goes from +1 to 0, then −1. (+1/0) lies 0.57 eV above the valence-band top and 2.43 eV below the conduction-band bottom. (0/−1) lies 2.00 eV above the valence-band top and 1.00 eV below the conduction-band bottom.", "Counting from the valence-band top, the study from r²SCAN+rVV10's energies, in the same gap, has (+1/0) at 0.57 eV; (0/−1) at 1.96 eV.", "At a charge of −1, it has 8 K at 3.46 Å, where Te had 8 K at 3.52 Å. At a charge of 0, with one unpaired electron and 77% of the atoms' spin on one Sb, it has 8 K at 3.56 Å, where Te had 8 K at 3.52 Å. At a charge of +1, with two unpaired electrons and 79% of the atoms' spin on one Sb, it has 8 K at 3.69 Å, where Te had 8 K at 3.52 Å.", "HSE06 often makes so wide a gap too narrow, by a few tenths of an eV or, in the widest, by over 2 eV, so levels may lie further from one edge or both than is given, and one just inside the true gap may be missed.", "Another form of this crystal is 1 meV per atom lower, so this one may be unstable to a distortion that this supercell can't hold."], "on_the_method": {"known_error": "Only two deep acceptors' levels were checked, which were 0.06 and 0.13 eV deeper than measured."}}, "run_times": {"this_property": ["Our DFT code, r²SCAN single point, 2 runs (3 atoms): 4 s (4×4×4 k-mesh) and 4 s (7×7×7 k-mesh) on 4 vCPUs (AMD EPYC).", "Our DFT code, r²SCAN single point with band energies, 2 runs (3 atoms, 4×4×4 k-mesh): 3 s (bands at 12 k-points) and 4 s (bands at 33 k-points) on 4 vCPUs (AMD EPYC).", "Our DFT code, HSE06 single point with band energies (3 atoms, 4×4×4 k-mesh, bands at 1 k-point): 10 s on 16 vCPUs (AMD EPYC).", "Our DFT code, r²SCAN single point with band energies (3 atoms, 5×5×5 k-mesh, bands at 4 k-points): 5 s on 4 vCPUs (AMD EPYC).", "Our DFT code, r²SCAN DFPT Γ-point phonons, permittivity and Born charges with their ground state (3 atoms, 5×5×5 k-mesh, further k-points of its own for the field's response): 17 s on 4 vCPUs (AMD EPYC).", "pydefect, finite-size charge corrections, 24 runs: 1 to 3 s each on 4 vCPUs, summing to 47 s.", "Its runs, timed or not, include those on the perfect crystal, and the semilocal search for the defect's structures."]}}